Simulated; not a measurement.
{"formula": "Sc8PdZn2", "space_group": "C2/m", "property": "magnetic ground state among collinear orders", "method": {"name": "r²SCAN", "program": "dft", "known_error": "On metals with no moment on V to Ni or in an f shell in our tests, it told rightly whether a magnet has a net moment or is an antiferromagnet in 4 of 7, gave moments to 7 of 18 that have no magnetic order, and made weak magnets' moments several times too large. Its competing phases and elements may have used any of our builds. Put on one zero, their energies agreed within 0.13 meV per atom in nine of ten, but about one magnetic run in fifty ended in another state."}, "notes": ["The moments are spins alone, and a site's is that within a sphere whose radius is about 0.4 of its atom's shortest bond.", "A label such as Sc1 counts that element's sites, in the structure's order."], "caution": "Some of these results are doubtful; see the notes after them.", "structure": {"cell": {"a": 16.216, "b": 4.802, "c": 6.405, "beta": 110.37}, "sites": [["Sc", "4i", 0.0922, 0, 0.4485], ["Sc", "4i", 0.1653, 0, 0.9675], ["Sc", "4i", 0.3034, 0, 0.6975], ["Sc", "4i", 0.476, 0, 0.2207], ["Pd", "2a", 0, 0, 0], ["Zn", "4i", 0.3212, 0, 0.2977]], "relaxed_in": "r²SCAN", "starting_structure": "a calculated one from the Alexandria database"}, "values": {"magnetic_order": "ferromagnetic", "kind_of_order_is_decided_in_this_method": true, "net_moment_μB_per_formula_unit": 1.29, "magnetisation_T": 0.064, "site_moments_μB": {"Sc1": 0.18, "Sc3": 0.08, "Sc4": 0.08, "Pd": 0.05}, "spin_polarisation_at_fermi_level_percent": -3, "list_of_orders": [{"order": "parallel spins", "energy_meV_per_magnetic_atom": 0}, {"order": "spins opposed in 2/3 of the Sc1–Sc1 pairs at 5.48 Å", "energy_meV_per_magnetic_atom": 3.7}, {"order": "no moments", "energy_meV_per_magnetic_atom": 11.2}]}, "ground_state": {"method": "r²SCAN", "program": "dft", "energy_above_hull_meV_per_atom": 65}, "notes_on_the_results": {"notes": ["By their coarse meshes of k-points, the list's energies can be several meV off.", "The polarisation is averaged over about 0.1 eV, and is negative since it favours the minority spin.", "DFT often gives a metal weak moments that the real one lacks, so this one's may not be real.", "This is the lowest state found from 13 collinear starts. The list's distances and energies, per magnetic atom, are from rougher runs with fewer k-points, on the structure relaxed from parallel spins. With the full k-points, and relaxed only where that promised a gain, the best other state lies 4.7 meV per magnetic atom higher. Most of the moment lies outside the spheres of the atoms that count as magnetic, so these energies aren't couplings between those atoms' spins. The atoms that count as magnetic here are 1/4 of the Sc."]}}